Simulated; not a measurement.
{"property": "core-level binding energies and their shifts (XPS)", "surface": "Mo(110), with half a layer of O in threefold hollows (2×1)", "species": "HexSH (hexanethiol), after a reaction on the surface. It is split into C6H13S (bonded to the surface's Mo) and H (bonded to the surface's Mo). Within the adsorbate 1 S–H bond opened.", "structure_from": "r²SCAN+rVV10 in our DFT code relaxed it, after a search with a learned potential. That search was for the whole adsorbate and met this product on the way, so other products may lie lower, and the barrier to it wasn't calculated. In that functional it lies at -2.77 eV from the clean slab and the free adsorbate.", "series": ["Core levels of the products of the adsorption of H2S and the thiols, RSH, on Mo(110), with half a layer of O in threefold hollows (2×1), changing the group R", "Core levels of the products of the adsorption of HexSH on metals with adsorbed O, changing the metal, with its usual cover of O", "Core levels of the products of the adsorption of HexSH on the metals, nitrides and oxides that meet in selective deposition, changing the surface"], "slab": "The slab was cut from the bulk crystal, with 4 atomic layers. The lowest 2 are held at the bulk's places. Here its cell has 64 Mo, 8 O, 6 C, S and 14 H in all, on 1.12 nm², which makes 0.89 of the added species per nm². The pattern of O is borrowed from W(110).", "definition": "A binding energy is the energy that takes one electron out of that atom's core shell, with the other electrons relaxed and the nuclei held, as in the main line of an X-ray photoelectron spectrum (XPS). It counts from the Fermi level. For a shift from a gas, the clean face's work function is added. A shift is this line less the other, so that a positive one is a higher binding energy. Its initial-state part is the change in the depth of the shell's Kohn–Sham level without a hole, and its final-state part is the rest, which is negative where the hole is better screened. Satellites, multiplets and vibrations are left out.", "method": "Plane-wave PAW DFT in VASP 6.6.1, in r²SCAN, RPBE and PBEsol, all on that one structure, with a cutoff of 450 eV, real-space projectors, Gaussian smearing of 0.15 eV, a Γ-centred 3×3 mesh, and the Coulomb kernel cut off across the vacuum. The PAW files are Mo_sv, O, C, S_GW and H. Each energy is the difference of two self-consistent total energies, with and without the hole (ΔSCF). The hole is spherical and has no spin, and the rest of the core is frozen. The runs have no spin. The electron goes to the Fermi level. Our own classical correction, for a charge and its mirror image with the calculated dipole, takes out the repulsion of the hole's periodic images. Charges are Bader's, from critic2, and count the hole's own. They're only a rough guide to a shift, since a hole makes its atom's basin swell, and the border between two atoms of one element moves easily. So a species' gain of Bader electrons overstates what the hole draws from the slab, most of all where its atom is bonded to the surface. A bond here is a distance within about 0.4 Å of the sum of two covalent radii.", "scale": "The calculation gives only differences, so each functional is made to match one measured line of each element, which no shift depends on: S 2p3/2 at 170.2 eV in H2S gas (as given by Jolly, 1980); C 1s at 290.84 eV in CH4 gas (as given by Wang and Chong, 2025); Mo 3d5/2 at 227.9 eV from the Fermi level in molybdenum (as given by the X-Ray Data Booklet).", "known_errors": "Our lab check was on faces of metals, clean and with atoms or small molecules. r²SCAN missed 19 measured shifts of the substrate's own top atoms by 0.07 eV on average, or 20% of their mean size (RPBE by 0.06 eV and PBEsol by 0.06 eV), and by 0.1 at most, and had the right sign in 15 of the 15 of 0.2 eV or more. It missed 34 binding energies by 0.20 eV on average, or 0.05% (RPBE by 0.26 eV and PBEsol by 0.27 eV), and by 0.7 at most. In a change of those from one species or surface to another it missed by 0.29 eV, or 23% of the changes' mean size. That met our own marks. It had no case like this one, with such a species on this sort of substrate, so these values' errors may be larger. On the molecules by which we chose the PAW files, r²SCAN's shifts differed on average from those of all-electron PySCF, whose whole core relaxes, by 0.29 eV for S (6%; 6 molecules; 0.05 eV in the final-state part alone), 0.05 eV for C (1%; 10 molecules; 0.03 eV in the final-state part alone) and 0.17 eV for Mo (3%; 4 molecules; 0.04 eV in the final-state part alone). In tests on Al, Cu or Ru, a line moved by 0.02 eV on average and 0.07 at most with the holes twice as far apart, at the same coverage (6 holes, in PBEsol); by 0.01 eV on average and 0.02 at most with a finer k-mesh (6 holes, in PBEsol); by 0.04 eV on average and 0.14 at most with a cutoff of 600 eV and exact projectors (6 holes, in r²SCAN). At the top of a tall species the holes' distance moved one by 0.11 eV. No thicker slab of a metal was tested. No shift of a surface species from a free molecule was checked against measurements, and such a one also has the error of the face's vacuum level. The lines are for this coverage, and include the field of the species in the other cells. In three PBEsol tests outside metals, a quarter of the coverage moved a line by 0.14 to 0.37 eV, or 14 to 27% of the species' change to the vacuum level. A line also depends on its structure: bonds 0.02 Å shorter moved one molecule's Hf 4f by 0.22 eV.", "substrate": {"about": "Its own lines are of a hole in a supercell of 64 atoms of the bulk crystal, at the slab's calculated lattice. The scales' crystals have lattices of their own, so even a pure metal's line can differ a little from the one that sets its scale.", "binding_energy_eV": {"Mo 3d5/2": {"r²SCAN": 227.9, "RPBE": 227.9, "PBEsol": 227.9}}, "clean_face's_work_function_eV": {"r²SCAN": 5.09, "RPBE": 4.9, "PBEsol": 5.16}, "work_function_with_the_species_in_r²SCAN_eV": 4.32}, "lines": [{"line": "S 2p3/2", "atom": "S1", "which_is": "S in C6H13S, bonded to C, and to 3 Mo of the surface", "atoms_like_it_with_itself": 1, "bond_lengths_ang": {"C": [1.85], "surface Mo": [2.39, 2.45, 2.48]}, "height_over_the_clean_face's_outermost_heavy_atom_ang": 0.7, "binding_energy_eV": {"r²SCAN": 162.23, "RPBE": 162.31, "PBEsol": 162.41}, "in_r²SCAN": {"bader_charge_without_and_with_the_hole_e": [-0.5, -0.42], "species'_gain_of_bader_electrons_with_the_hole": 0.78, "correction_for_the_hole's_images_already_included_eV": -0.01}}, {"line": "C 1s", "atom": "C2", "which_is": "C in C6H13S, bonded to 2 H, C and S", "atoms_like_it_with_itself": 1, "bond_lengths_ang": {"H": [1.09, 1.09], "C": [1.52], "S": [1.85]}, "height_over_the_clean_face's_outermost_heavy_atom_ang": 2.4, "binding_energy_eV": {"r²SCAN": 284.56, "RPBE": 284.57, "PBEsol": 284.61}, "in_r²SCAN": {"bader_charge_without_and_with_the_hole_e": [-0.13, -1.07], "species'_gain_of_bader_electrons_with_the_hole": 0.68, "correction_for_the_hole's_images_already_included_eV": -0.05}}, {"line": "C 1s", "atom": "C3", "which_is": "C in C6H13S, bonded to 2 H and 2 C", "atoms_like_it_with_itself": 3, "bond_lengths_ang": {"H": [1.1, 1.1], "C": [1.52, 1.52]}, "height_over_the_clean_face's_outermost_heavy_atom_ang": 2.6, "binding_energy_eV": {"r²SCAN": 284.31, "RPBE": 284.39, "PBEsol": 284.31}, "in_r²SCAN": {"bader_charge_without_and_with_the_hole_e": [0.02, -1.09], "species'_gain_of_bader_electrons_with_the_hole": 0.31, "range_of_the_like_atoms'_initial-state_shifts_from_this_one_eV": [-0.04, 0.11], "correction_for_the_hole's_images_already_included_eV": -0.18}}, {"line": "C 1s", "atom": "C4", "which_is": "C in C6H13S, bonded to 2 H and 2 C", "atoms_like_it_with_itself": 1, "bond_lengths_ang": {"H": [1.09, 1.1], "C": [1.52, 1.53]}, "height_over_the_clean_face's_outermost_heavy_atom_ang": 3.3, "binding_energy_eV": {"r²SCAN": 284.96, "RPBE": 285.02, "PBEsol": 284.99}, "in_r²SCAN": {"bader_charge_without_and_with_the_hole_e": [0.05, -1.08], "species'_gain_of_bader_electrons_with_the_hole": 0.46, "correction_for_the_hole's_images_already_included_eV": -0.22}}, {"line": "C 1s", "atom": "C5", "which_is": "C in C6H13S, bonded to 3 H and C", "atoms_like_it_with_itself": 1, "bond_lengths_ang": {"H": [1.09, 1.09, 1.09], "C": [1.52]}, "height_over_the_clean_face's_outermost_heavy_atom_ang": 2.9, "doubt": "With a hole in every cell the work function is under 2 eV, so the species probably draws too many electrons. In one such test, putting the holes twice as far apart cut those by 30%, and the line by 0.11 eV.", "binding_energy_eV": {"r²SCAN": 284.43, "RPBE": 284.54, "PBEsol": 284.41}, "in_r²SCAN": {"bader_charge_without_and_with_the_hole_e": [-0.01, -1.12], "species'_gain_of_bader_electrons_with_the_hole": 0.27, "correction_for_the_hole's_images_already_included_eV": -0.25}}, {"line": "Mo 3d5/2", "atom": "Mo6", "which_is": "surface Mo bonded to H, O and 10 Mo, and to S of the species", "atoms_like_it_with_itself": 1, "bond_lengths_ang": {"H": [1.85], "O": [2.12], "Mo": "2.65 to 3.25", "species S": [2.45]}, "height_over_the_clean_face's_outermost_heavy_atom_ang": -1.1, "binding_energy_eV": {"r²SCAN": 228.14, "RPBE": 228.11, "PBEsol": 228.09}, "shifts": [{"from": "the substrate's own line", "eV": {"r²SCAN": 0.24, "RPBE": 0.21, "PBEsol": 0.2}, "initial-state_part_in_r²SCAN_eV": 0.34, "final-state_part_in_r²SCAN_eV": -0.1}], "in_r²SCAN": {"bader_charge_without_and_with_the_hole_e": [0.66, 0.19], "correction_for_the_hole's_images_already_included_eV": 0.0}}, {"line": "Mo 3d5/2", "atom": "Mo7", "which_is": "surface Mo bonded to H, O and 10 Mo", "atoms_like_it_with_itself": 1, "bond_lengths_ang": {"H": [1.98], "O": [2.04], "Mo": "2.60 to 3.20"}, "height_over_the_clean_face's_outermost_heavy_atom_ang": -1.2, "binding_energy_eV": {"r²SCAN": 228.07, "RPBE": 228.02, "PBEsol": 228.01}, "shifts": [{"from": "the substrate's own line", "eV": {"r²SCAN": 0.17, "RPBE": 0.12, "PBEsol": 0.11}, "initial-state_part_in_r²SCAN_eV": 0.27, "final-state_part_in_r²SCAN_eV": -0.1}], "in_r²SCAN": {"bader_charge_without_and_with_the_hole_e": [0.47, 0.01], "correction_for_the_hole's_images_already_included_eV": 0.0}}, {"line": "Mo 3d5/2", "atom": "Mo8", "which_is": "surface Mo bonded to O and 10 Mo, and to S of the species", "atoms_like_it_with_itself": 1, "bond_lengths_ang": {"O": [2.08], "Mo": "2.66 to 3.18", "species S": [2.39]}, "height_over_the_clean_face's_outermost_heavy_atom_ang": -1.1, "binding_energy_eV": {"r²SCAN": 228.11, "RPBE": 228.07, "PBEsol": 228.06}, "shifts": [{"from": "the substrate's own line", "eV": {"r²SCAN": 0.22, "RPBE": 0.17, "PBEsol": 0.16}, "initial-state_part_in_r²SCAN_eV": 0.32, "final-state_part_in_r²SCAN_eV": -0.1}], "in_r²SCAN": {"bader_charge_without_and_with_the_hole_e": [0.54, 0.09], "correction_for_the_hole's_images_already_included_eV": 0.0}}, {"line": "Mo 3d5/2", "atom": "Mo9", "which_is": "surface Mo bonded to 2 O and 10 Mo, and to S of the species", "atoms_like_it_with_itself": 1, "bond_lengths_ang": {"O": [2.06, 2.08], "Mo": "2.70 to 3.18", "species S": [2.48]}, "height_over_the_clean_face's_outermost_heavy_atom_ang": -1.1, "binding_energy_eV": {"r²SCAN": 228.33, "RPBE": 228.28, "PBEsol": 228.28}, "shifts": [{"from": "the substrate's own line", "eV": {"r²SCAN": 0.44, "RPBE": 0.39, "PBEsol": 0.39}, "initial-state_part_in_r²SCAN_eV": 0.53, "final-state_part_in_r²SCAN_eV": -0.09}], "in_r²SCAN": {"bader_charge_without_and_with_the_hole_e": [0.74, 0.27], "correction_for_the_hole's_images_already_included_eV": 0.0}}], "agreement_of_the_functionals": {"shifts_whose_sign_they_agree_on": 4, "shifts_whose_sign_they_disagree_on": 0, "their_mean_span": "0.05 eV, or 20% of the shifts' mean size"}, "clean_face's_top_atoms'_binding_energies_in_r²SCAN_eV": ["Mo bonded to 2 O and 10 Mo, 1.1 Å deep: 228.29", "Mo bonded to O and 10 Mo, 1.2 Å deep: 228.05", "Mo bonded to 14 Mo, 3.4 Å deep: 228.01"], "structure": {"about": "In Å, with z along the outward normal. The atoms with lines are numbered, and the rest of the species and the slab's nearest atoms follow.", "cell_ang": [[10.891, 0.0, 0.0], [-3.63, 10.268, 0.0], [0.0, 0.0, 23.0]], "atoms": ["S1 0.00 0.00 0.00", "C2 0.70 -0.05 1.71", "C3 1.86 -4.46 1.86", "C4 -0.01 -1.09 2.56", "C5 3.24 -4.98 2.20", "Mo6 0.25 1.68 -1.77", "Mo7 2.99 -6.02 -1.89", "Mo8 1.26 -0.93 -1.80", "Mo9 -1.44 -0.98 -1.77", "C 1.66 -3.01 2.28", "C 0.22 -2.53 2.12", "H 3.40 -6.00 1.83", "H 3.39 -4.99 3.28", "H 4.02 -4.36 1.76", "H 1.09 -5.09 2.31", "H 1.69 -4.54 0.77", "H 1.96 -2.90 3.33", "H 2.35 -2.38 1.70", "H -0.44 -3.18 2.70", "H -0.10 -2.65 1.08", "H 0.35 -0.96 3.58", "H -1.08 -0.87 2.57", "H 0.55 0.96 2.08", "H 1.77 -0.23 1.58", "H -0.90 2.67 -0.73", "O 4.44 -5.19 -0.72", "O -2.93 -0.04 -0.71", "O 2.77 -0.07 -0.66", "O -1.97 -2.67 -0.69", "O 1.83 2.54 -0.66", "Mo 0.39 -6.11 -1.84", "Mo -2.40 1.59 -1.86", "Mo 2.10 -3.45 -1.87", "Mo 4.02 -4.81 -4.05", "O 3.54 -2.64 -0.70", "Mo 2.20 -7.37 -4.09", "Mo 2.19 0.34 -4.01", "Mo -0.52 -3.55 -1.82", "Mo -0.52 0.32 -4.05", "Mo 0.37 -2.24 -4.07", "Mo -2.34 -2.26 -4.06", "Mo 1.30 2.90 -4.05", "Mo 4.07 -1.01 -1.85", "Mo -4.25 -0.89 -1.93", "Mo 5.85 -6.15 -1.85", "Mo 3.13 1.56 -1.84", "Mo 1.28 -4.80 -4.09", "Mo -3.35 -3.44 -1.91"]}, "run_times": ["the ground state of a slab in VASP, in PBEsol and then RPBE and then r²SCAN (93 atoms): 3,473 s on 16 vCPUs (AMD EPYC).", "a core hole of a slab in VASP, in PBEsol and then RPBE and then r²SCAN, 9 runs (93 atoms): 1,970 to 4,366 s each on 16 vCPUs (AMD EPYC)."]}